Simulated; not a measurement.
{"step": "MoH2* + H* → MoH* + H2*", "face": "hexagonal MoSi₂(10-11)", "about": "Part of a network of reactions for the thermal atomic layer deposition of MoSi2 on itself. The slab was cut from the crystal at rev-vdW-DF2's lattice (a = 4.612, c = 6.600 Å), and is 6.8 Å thick, with its lowest 45% of atoms held and Si outermost. In rev-vdW-DF2 it had the lowest surface energy, by only 0.7%, of 24 endings of 6 low-index faces that aren't polar, each in its smallest cell, at chemical potentials midway between those of the film's equilibria with its two neighbouring solids. In rev-vdW-DF2's tests of this slab with Cl, CO and an adatom, a finer k-mesh than the energies' moved an energy of adsorption by up to 0.02 eV (1.5%), a wider cell (where the site was the same) by 0.02 eV (1.3%), and more held layers by 0.03 eV (2.0%), where the percentages are of those energies' mean size. The solid MoSi2 of a cycle's reactions is the usual form, against which this one's static energy is +0.028 eV an atom in rev-vdW-DF2. The film is taken to be this form of the crystal, though it may grow in another, or be amorphous.", "method": "Plane-wave PAW DFT in our DFT code. rev-vdW-DF2 made the structures and vibrations, from starts that learned potentials proposed, and r²SCAN+rVV10, optB88-vdW and RPBE are single points on those structures. optB88-vdW is close kin to rev-vdW-DF2, so their agreement shows little, and RPBE has no dispersion, so it binds large fragments too weakly. A star marks what is adsorbed. Each fragment is alone in its cell on a clean face, where a film that grows is crowded and rough. Energies are electronic, with no zero-point energy unless they say so. The slab is Mo18Si42, with its lowest 27 atoms held, in a cell of 1.07 nm² by 25 Å, with a dipole correction. Its k-mesh is 2×2 shifted for structures and 3×3 for energies, which are extrapolated from a Gaussian smearing of 0.2 eV. Each energy had a search for lower electronic states. rev-vdW-DF2's also tested for a magnet, and the other methods have spin only where it found one. Wavenumbers are with the slab held still, so by the reduced mass the stretch of a bond to one of its atoms is too low, by up to about half where that atom is much the lighter. Reactants and products are each at their lowest found, and apart, from runs that aren't among those timed here. For a metal complex that any cycle doses, a whole silane, H2, O2, O3 and N2O, that is only among the forms in which it lands from the gas. Atoms count as bonded within 1.22 times the sum of their covalent radii plus 0.1 Å, and hollows of different stacking aren't told apart.", "search": "The learned potential PET-MAD began 36 scans and 80 guesses with the bonds half made, and refined the lowest, which it also tried at 24 other places. Another learned potential climbed from 32 copies of the lowest tops. A second search began from a low pose of MoH2* that DFT had relaxed. DFT tried 1 of the lowest paths, and a lower one may exist. Moves between sites and conformers are taken to be faster than the step. One calculator jumped between all these structures, which is the likely cause of any warning on its trajectory's energy.", "known_errors": ["Against 15 barriers of small molecules on Ru, Rh, Ir and NiAl, derived from measurements (three are those of functionals that match molecular beams, one of them RPBE), the mean absolute error was 0.41 eV (46% of the mean size) in rev-vdW-DF2, 0.50 (55%) in r²SCAN+rVV10, 0.35 (39%) in optB88-vdW and 0.16 (18%) in RPBE. On average rev-vdW-DF2 put the 7 from the gas 0.56 eV (77%) too low, the 5 splittings on the surface 0.29 eV (31%) too low and the 3 recombinations 0.28 eV (22%) too high. In rev-vdW-DF2, 29 differences between them of over 0.2 eV (0.87 on average) were 58% off, and 86% had the right sign. So rev-vdW-DF2 missed our pass mark (0.2 eV and 25%, with differences under 50% off and 85% right in sign). RPBE met it. Trends between faces are barely tested. No measured case had a halogen, a precursor or a large ligand, or was on Mo or a silicide.", "In all 26 whole reactions that were checked against tabulated enthalpies (of metal halides, carbonyls and RuO₄), all four methods put the way from the gaseous precursor to the film too far uphill, by a mean 1.6 to 1.9 eV a molecule (47% to 57% of the mean size). Their spread doesn't show this error, and how it's shared among the steps is unknown.", "A random 162 steps were searched again on PET-MAD alone, about three times as hard and from another seed. In rev-vdW-DF2 its top was over 0.1 eV lower (about 14% of a typical barrier) in 24, and that much higher in 11. Only 10 of the lower ones were converged saddles that lead to the products, and those were at most 0.5 eV lower.", "As a test of the program alone, VASP made r²SCAN+rVV10 single points on the same structures for 1099 steps of smaller fragments without spin. Its barriers differed from our DFT code's by a mean 0.004 eV (0.6% of their mean size), and by at most 0.03."], "outcome": "The top is a saddle that was converged on DFT's forces, with a negative curvature along its mode. DFT relaxations from its two sides gave the structures before and after it. Those could stop at 0.05 eV/Å, so either may be a shelf and no true minimum. It's the highest point of a path of several stages, not all of which DFT followed.", "top_above_the_reactants_eV": {"rev-vdW-DF2": 0.81, "r²SCAN+rVV10": 0.99, "optB88-vdW": 0.83, "RPBE": 0.69, "range": "0.30 eV, 36% of their mean size (0.18 eV without RPBE)"}, "reaction_energy_eV": {"rev-vdW-DF2": 0.8, "r²SCAN+rVV10": 1.06, "optB88-vdW": 0.73, "RPBE": 0.5, "range": "0.56 eV, 72% of their mean size (0.33 eV without RPBE)", "signs": "agree"}, "rates": {"about": "By transition-state theory, at kT/h over the highest in free energy of the top and the two sides, with no tunnelling, diffusion or count of equivalent paths. Where two fragments meet, a constant is per site, and is to be multiplied by both coverages. The adsorbate's atoms vibrate harmonically on a rigid slab, with imaginary modes and those under 50 cm⁻¹ raised to that, which understates the entropy of what is loosely bound.", "°C": [200, 300, 400], "forward": {"rev-vdW-DF2_zero_point_change_to_the_top_eV": -0.06, "rev-vdW-DF2_prefactor_over_the_top_at_300_°C_per_s": "2.2e+13", "log10_rate_constant_per_s": {"rev-vdW-DF2": [5.3, 6.8, 7.8], "r²SCAN+rVV10": [3.3, 5.2, 6.4], "optB88-vdW": [5.1, 6.6, 7.7], "RPBE": [6.6, 7.8, 8.7], "range": [3.3, 2.6, 2.3], "range_without_RPBE": [2.0, 1.6, 1.4]}}, "backward": {"rev-vdW-DF2_zero_point_change_to_the_top_eV": 0.0, "rev-vdW-DF2_prefactor_over_the_top_at_300_°C_per_s": "1.4e+10", "log10_rate_constant_per_s": {"rev-vdW-DF2": [10.2, 10.1, 10.0], "r²SCAN+rVV10": [10.9, 10.7, 10.5], "optB88-vdW": [9.2, 9.2, 9.3], "RPBE": [8.2, 8.4, 8.6], "range": [2.7, 2.3, 1.9], "range_without_RPBE": [1.7, 1.5, 1.2]}}}, "in_rev-vdW-DF2": {"apart": {"MoH2*": "Mo to 4 Mo and 3 Si; H to 1 Si; H to 1 Mo", "H*": "H to 1 Mo and 1 Si", "MoH*": "Mo to 1 Mo and 4 Si", "H2*": "no bond to the slab"}, "along_the_path": {"before": {"eV_against_the_top_on_the_structures_mesh": -0.32, "parting_Mo1–H2_Å": 1.91, "forming_H2–H4_Å": 2.67, "bonded": "Mo to 2 Mo and 3 Si; H to 1 Mo; H to 1 Si"}, "top": {"eV_against_the_top_on_the_structures_mesh": 0.0, "parting_Mo1–H2_Å": 1.8, "forming_H2–H4_Å": 1.32, "bonded": "Mo to 2 Mo and 3 Si; H to 1 Mo"}, "after": {"eV_against_the_top_on_the_structures_mesh": -0.17, "parting_Mo1–H2_Å": 1.92, "forming_H2–H4_Å": 0.86, "bonded": "Mo to 2 Mo and 3 Si"}}, "at_the_top": {"bonds_to_the_slab_Å": {"Mo1–Si(s)": [2.32, 2.44, 2.45], "Mo1–Mo(s)": [2.76, 3.42], "H2–Mo(s)": [2.08]}, "own_bonds_Å": {"Mo1–H2": 1.8, "Mo1–H3": 1.74, "Mo1–H4": 1.74}, "bader_charge_e": -0.11, "bader_charges_e": {"Mo1": 0.53, "H2": -0.21, "H3": -0.27, "H4": -0.16}, "work_function_eV": {"clean": 5.07, "with_it": 5.19}, "d_band_centre_of_the_bonded_atoms_when_clean_eV": -0.2, "largest_move_of_a_slab_atom_Å": 0.63, "wavenumbers_cm-1": "689i 145 183 202 350 365 439 587 667 1561 1745 1800", "structure_Å": "Mo1 0.00 0.00 0.86; H2 1.72 -0.53 0.91; H3 -0.26 0.45 2.51; H4 1.23 -0.17 2.08; Mo(s) -1.10 -0.86 -2.26; Mo(s) 1.85 -0.38 -1.15; Si(s) -0.12 1.36 -1.16; Si(s) -2.33 0.14 0.10; Si(s) -0.69 -2.11 0.17"}}, "notes": ["In r²SCAN+rVV10 the top lies below the reactants or the products, so the barrier is only the rise to the higher of those."], "doubts": ["Some of these results are doubtful; see the notes after them."], "notes_on_the_results": {"doubts": ["MoH2* moves an atom of the slab by 1.46 Å, so it doesn't simply lie on the face as that was cut.", "MoH2* has an atom of Mo sunk below the slab's outer ones, and lies 0.26 eV in rev-vdW-DF2 under its lowest pose without that. Sites under a face weren't sought, so another face's or fragment's may have been missed."]}, "run_times": ["a search for a fragment's poses with the learned potential PET-MAD (63 atoms): 327 s on 16 vCPUs (Intel Xeon).", "a search for a step's saddles with the learned potential PET-MAD, 2 runs (64 atoms): 2,291 to 3,114 s each on 16 vCPUs (AMD EPYC, Intel Xeon).", "rev-vdW-DF2 search for a saddle and its ends in our DFT code, with the learned potential PET-MAD choosing the steps, 2 runs (64 atoms): 612 to 9,315 s each on 16 vCPUs (Intel Xeon).", "rev-vdW-DF2 relaxation of a slab in our DFT code (60 atoms): 35 s on 16 vCPUs (Intel Xeon).", "rev-vdW-DF2 single point on a slab in our DFT code, with a search for lower electronic states, 3 runs (60 to 64 atoms): 21 to 206 s each on 16 vCPUs (AMD EPYC, Intel Xeon).", "r²SCAN+rVV10 single point on a slab in our DFT code, with a search for lower electronic states, 2 runs (60 to 64 atoms): 66 to 94 s each on 16 vCPUs (AMD EPYC, Intel Xeon).", "optB88-vdW single point on a slab in our DFT code, with a search for lower electronic states, 2 runs (60 to 64 atoms): 24 to 38 s each on 16 vCPUs (AMD EPYC, Intel Xeon).", "RPBE single point on a slab in our DFT code, with a search for lower electronic states, 2 runs (60 to 64 atoms): 25 to 33 s each on 16 vCPUs (AMD EPYC, Intel Xeon).", "searches for saddles and their ends with a learned potential, and not DFT (64 atoms): 44 s on one shared H100.", "rev-vdW-DF2 force constants of an adsorbate by finite differences in our DFT code (64 atoms): 468 s on 16 vCPUs (Intel Xeon)."]}